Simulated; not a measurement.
{"formula": "WPd6Zn", "space_group": "P4/mmm", "property": "relaxed structure and formation energy", "method": {"name": "r²SCAN", "program": "dft", "known_error": "On alloys and other crystals with few anions or none in our tests, it missed measured formation enthalpies by 0.05 eV per atom and volumes by 1.5% on average. Its competing phases and elements may have used any of our builds. Put on one zero, their energies agreed within 0.13 meV per atom in nine of ten, but about one magnetic run in fifty ended in another state."}, "notes": ["A learned potential took the relaxation's first steps, and DFT finished it. No distortion of lower symmetry was looked for, except any that an order of spins or orbitals brings, so the crystal may be unstable against one.", "The values with spin–orbit coupling rest on a further run, with no atom moved. All the others leave it out.", "The hull is built from a list of measured and predicted phases of these elements, in the same method. Most of those were relaxed by a learned potential and then loosely by DFT, which in a few left the potential's cell as it was.", "In our tests the cohesive energies of 22 transition metals missed by 0.4 eV per atom on average, and a compound carries its elements' errors in proportion.", "The states at the Fermi level are averaged over about 0.1 eV.", "A label such as Pd1 counts that element's sites, in the structure's order.", "The formation energy is relative to bcc W, fcc Pd (ferromagnetic in r²SCAN, unlike the real metal; the moments lower that metal by about 10 meV per Pd atom) and hcp Zn.", "Our list of phases has no other structure of this formula, so none was compared."], "values": {"formation_energy_eV_per_atom": -0.224, "energy_above_hull_meV_per_atom": 16, "cohesive_energy_eV_per_atom": 4.48, "band_gap_eV": 0.0, "states_at_fermi_level_per_eV_per_atom": 0.34, "unenhanced_sommerfeld_coefficient_mJ_per_K2_per_mol_of_atoms": 0.79, "density_g_per_cm3": 12.55, "volume_Å3_per_atom": 14.69, "magnetic_order": "none", "formation_energy_with_spin_orbit_eV_per_atom": -0.219, "band_gap_with_spin_orbit_eV": 0.0, "states_at_fermi_level_with_spin_orbit_per_eV_per_atom": 0.34, "dimensions_of_bonding": 3, "is_polar": false, "nearest_neighbours_Å": {"Pd–Pd": 2.71, "W–Pd": 2.71, "Pd–Zn": 2.75}, "neighbours": {"W": "12 Pd (8 at 2.71 and 4 at 2.75 Å) [cuboctahedron]", "Pd1": "8 Pd at 2.71 Å and 4 W at 2.75 Å [cuboctahedron]", "Pd2": "4 Zn at 2.75 Å and 8 Pd at 2.78 Å [cuboctahedron]", "Pd3": "2 W at 2.71 Å, 8 Pd (2 at 2.71, 4 at 2.75 and 2 at 2.78 Å) and 2 Zn at 2.78 Å [cuboctahedron]", "Zn": "12 Pd (4 at 2.75 and 8 at 2.78 Å) [cuboctahedron]"}, "shortest_distances_of_other_pairs_Å": {"W–Zn": 3.89, "W–W": 3.89, "Zn–Zn": 3.89}, "lowest_mixture_of_other_formulas": [{"formula": "WPd8", "space_group": "I4/mmm", "share_of_atoms": 0.562, "formation_energy_eV_per_atom": -0.107, "structure_is_from": "Alexandria"}, {"formula": "Pd2Zn", "space_group": "Pnma", "share_of_atoms": 0.375, "formation_energy_eV_per_atom": -0.48, "structure_is_from": "the Materials Project"}, {"formula": "W", "share_of_atoms": 0.062}], "energy_above_that_mixture_meV_per_atom": 16}, "structure": {"cell": {"a": 3.888, "c": 7.774}, "sites": [["W", "1a", 0, 0, 0], ["Pd", "1c", 0.5, 0.5, 0], ["Pd", "1d", 0.5, 0.5, 0.5], ["Pd", "4i", 0, 0.5, 0.2437], ["Zn", "1b", 0, 0, 0.5]], "relaxed_in": "r²SCAN", "before_relaxation": {"source": "a calculated one from the Alexandria database", "space_group": "P4/mmm", "cell": {"a": 3.924, "c": 7.857}, "sites": [["W", "1a", 0, 0, 0], ["Pd", "1c", 0.5, 0.5, 0], ["Pd", "1d", 0.5, 0.5, 0.5], ["Pd", "4i", 0, 0.5, 0.2431], ["Zn", "1b", 0, 0, 0.5]]}}, "notes_on_the_results": {"notes": ["No lower state came from starting with parallel or opposed spins."]}, "run_times": {"relaxation_and_ground_state": ["The learned potential PET-MAD, first guess at the structure, which DFT may not use (8 atoms): 16 s on 4 vCPUs (AMD EPYC).", "r²SCAN single point, 12 runs: from 7 s (8 atoms, 294 k-points, light settings) to 35 s (16 atoms, 196 k-points, spin-polarised, light settings) on 4 vCPUs (AMD EPYC), summing to 3.1 min.", "r²SCAN single point (16 atoms, 192 k-points, spin-polarised, light settings): 13 s on 16 vCPUs (AMD EPYC).", "r²SCAN relaxation (8 atoms, 300 k-points, 4 steps): 13 s on 4 vCPUs (AMD EPYC).", "r²SCAN single point with band energies (8 atoms, 384 k-points, bands at 175 k-points): 17 s on 4 vCPUs (AMD EPYC).", "r²SCAN single point with density of states (8 atoms, 144 k-points, 1,152-point k-mesh for the density of states): 16 s on 4 vCPUs (AMD EPYC).", "r²SCAN+SOC single point with density of states (8 atoms, 144 k-points, 1,152-point k-mesh for the density of states): 20 s on 16 vCPUs (AMD EPYC).", "Together these used 25 vCPU-minutes."]}}